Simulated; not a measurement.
{"formula": "SrAl2O4", "space_group": "P2_1", "property": "point defect", "of": {"defect": "interstitial O"}, "method": {"name": "r²SCAN supercell at one k-point, searched from several starting structures in PBEsol, relaxed in VASP, given its energies by single points in our DFT code, corrected for its size, and set against HSE06's band edges", "program": "VASP 6.6.1 for the supercells' structures, with our DFT code for their energies, our DFT code for the band edges and the permittivity, our DFT code for the search for higher spins, and pydefect 0.10.1 for the correction", "known_error": "This sort of defect wasn't checked systematically, but donors' levels deeper than 0.1 eV were 0.4 eV from measured ones on average, and anion vacancies' 0.6 eV; formation energies were 0.5 eV off for Schottky and Frenkel pairs, nearly all in halides, and a like calculation of neutral oxygen vacancies was 0.8 eV off. All those tests but the oxygen vacancies' had VASP's energies for the supercells, and not our DFT code's. For those energies the cells weren't relaxed again in our DFT code, which would usually change the energies only slightly. A capture's relaxation and emission peak are more sensitive to that."}, "notes": ["Charges from +2 to −2 were calculated, in a supercell of 56 atoms whose images lie 9.6 Å apart. There, at one mean-value k-point, away from Γ, VASP relaxed 16 defect structures with PBEsol, and then, with r²SCAN, the best at each charge that the defect held. A relaxation stops, often at its first step in the second functional, once it is predicted to gain under 4 meV more in the first or 8 meV in the second, and that gain is counted. One that runs out of steps may have up to 50 meV left. The size correction (after Kumagai and Oba) uses a static permittivity of 7.1 to 10.6 by axis.", "The remaining notes are on the crystal's structure and ground state.", "The gap in r²SCAN is typically 20 to 30% too narrow, by our tests."], "values": {"host_band_gap_eV": 5.95, "stable_charges": null, "transition_levels": [{"charges": "+1/0", "above_valence_band_eV": 0.72, "below_conduction_band_eV": 5.23}, {"charges": "0/-1", "above_valence_band_eV": 2.78, "below_conduction_band_eV": 3.17}, {"charges": "-1/-2", "above_valence_band_eV": 3.02, "below_conduction_band_eV": 2.93}], "formation_energy_with_fermi_level_at_valence_band_top_eV": {"+1": 1.68, "0": 2.4, "-1": 5.17, "-2": 8.2}, "formation_energy_with_fermi_level_in_mid_gap_eV": 2.2, "growth_for_these_energies": {"favours_the_defect": "most", "chemical_potentials_from_elements_at_0_K_eV": {"O": -1.1}, "in_equilibrium_with": ["O₂ gas at 1000 K and 1 bar"]}, "opposite_growth": {"chemical_potentials_from_elements_at_0_K_eV": {"O": -5.57}, "in_equilibrium_with": ["solid Sr₃Al₄O₉ (structure by analogy)", "solid SrAl₄ from the Materials Project"], "adds_to_formation_energy_eV": 4.47}, "unpaired_electrons": {"+1": 1, "0": 0, "-1": 1, "-2": 0}, "capture_of_a_carrier": {"charge_before": -2, "captures": "hole", "zero_phonon_line_eV": 3.02, "relaxation_energy_eV": null, "mean_phonon_energy_meV": null, "huang_rhys_factor": null, "classical_barrier_to_nonradiative_capture_eV": null, "emission_peak_if_radiative_eV": null, "emission_width_at_300_K_eV": null}}, "structure": {"cell": {"a": 5.164, "b": 8.808, "c": 8.445, "beta": 93.5}, "sites": [["Sr", "2a", 0.199, 0, 0.0303], ["Sr", "2a", 0.2516, 0.9929, 0.4898], ["Al", "2a", 0.2, 0.323, 0.32], ["Al", "2a", 0.2222, 0.3247, 0.7082], ["Al", "2a", 0.2713, 0.6547, 0.2], ["Al", "2a", 0.2883, 0.662, 0.8099], ["O", "2a", 0.0623, 0.1985, 0.8287], ["O", "2a", 0.0979, 0.8276, 0.7941], ["O", "2a", 0.1016, 0.5093, 0.7322], ["O", "2a", 0.1181, 0.275, 0.5131], ["O", "2a", 0.3439, 0.5027, 0.3282], ["O", "2a", 0.3541, 0.6064, 0.0082], ["O", "2a", 0.4083, 0.1769, 0.2687], ["O", "2a", 0.4369, 0.8218, 0.2639]], "relaxed_in": "r²SCAN", "starting_structure": "a measured one from the Crystallography Open Database"}, "ground_state": {"method": "r²SCAN", "program": "our DFT code", "energy_above_hull_meV_per_atom": 0, "magnetic_order": "none"}, "notes_on_the_results": {"notes": ["Aligned by the mean electrostatic potential, HSE06's valence-band top lies 0.81 eV below r²SCAN's, and its conduction-band bottom 0.21 eV above r²SCAN's, whose gap is 4.92 eV with the supercell's settings. Unless it is said below, a deep level stays put while those edges move, so its depth changes by that edge's shift.", "The formation energies and levels are from single points in our DFT code with r²SCAN, at the same k-point, on the structures that VASP relaxed: the perfect cell's and the defect's at charges of +2, +1, 0, −1 and −2. The elements' energies are our DFT code's too, as the chemical potentials are. The structures, the spins, the orbitals that decide which states count and the relaxation that follows a capture are VASP's. So are r²SCAN's own gap and band edges above, and the energy by which the perfect crystal traps a carrier, which therefore compares only roughly with the energies here.", "At a charge of −2, it has 2 Al at 1.84 Å and 2 Sr at 2.36 to 2.44 Å. At a charge of −1, with one unpaired electron and 61% of the atoms' spin on one O, it has 2 Al at 1.97 Å, 2 O at 2.22 to 2.33 Å and 2 Sr at 2.45 to 2.56 Å. At a charge of 0, it has 1 O at 1.56 Å and 1 Al at 1.90 Å. At a charge of +1, with one unpaired electron and 54% of the atoms' spin on one O, it has 1 O at 1.49 Å.", "From its element at 0 K, whatever else that would form, it costs 1.10 eV less.", "Where a closed shell's last filled and first empty orbitals lay close in energy and were at least partly localised, our DFT code relaxed it in r²SCAN both without spin and as a triplet. For the charge of +2, where they lay 0.23 eV apart, the triplet lies 0.44 eV higher than the closed shell once the spread carriers have moved with the band edges (0.37 eV lower before). So the spin at +2 is unsure in r²SCAN. No state with opposed spins and no net moment was sought.", "For the charge of +2 the higher spin is passed over only for how its spread carriers are counted. With the true, wider gap the defect might hold them otherwise than in r²SCAN, and that spin might then be the lower. So the energy at a charge of +2 turns on that, and isn't settled. That leaves the list of stable charges unsettled.", "At a charge of −2 the defect can capture a hole from the valence-band top, which frees 3.02 eV. The energy that the atoms then give to phonons is uncertain, since before they move the captured carrier may lie partly in a band, so it isn't given, and nor is what follows from it. Any error in HSE06's gap passes into these energies. The hole is taken from its band's edge, though by this method it first traps itself in this crystal, by 1.03 eV, which would lower the zero-phonon line by as much.", "This method gives each carrier all of its band edge's move from r²SCAN to HSE06, or none of it, though a carrier may really take a part. Carriers that several atoms near the defect share are given none, which may leave the calculated state too low at a charge of +2 and +1. So the energy at a charge of +2 turns on that, and isn't settled.", "These numbers aren't settled, and are only for information. The charges that came out stable are +1, 0, −1 and −2. With the Fermi level at the valence-band top, the formation energy came out at 1.90 eV at a charge of +2.", "O₂ is taken as no richer than at 1000 K and 1 bar, and all else is at 0 K. With the Fermi level less than 1.85 eV below the conduction-band bottom its energy is below zero, so it would form until it had pushed the Fermi level back.", "The level (+1/0) lies inside r²SCAN's own valence band, and would leave the gap if it moved with that edge to HSE06's. By this method, the last hole at a charge of +1 is bound hardly more deeply, if at all, than one that traps itself in the perfect crystal, which gains 1.03 eV with its self-interaction avoided. So it may belong or pass to the host, and that charge may not be stable. Each charge's spin was chosen in PBEsol, unless a triplet was run as above, and at a k-point that splits degenerate levels, so a higher one may be the true one. Only its likeliest places were calculated, so a lower one may have been missed. Only the nearest neighbours are listed, so longer bonds may be left out. HSE06 often makes so wide a gap too narrow, by a few tenths of an eV or, in the widest, by over 2 eV, so levels may lie further from one edge or both than is given, and one just inside the true gap may be missed. The edges' error also passes into the formation energies of charged states, and of those with a shallow or localised carrier."]}, "run_times": {"this_property": ["Our DFT code, r²SCAN single point, 7 runs: from 19 s (28 atoms, 24 k-points) to 76 s (57 atoms, 1 k-point, spin-polarised, charged cell) on 4 vCPUs, summing to 4.9 min.", "Our DFT code, HSE06 single point with band energies (28 atoms, 16 k-points, bands at 1 k-point): 72 s on 16 vCPUs (AMD EPYC).", "Our DFT code, r²SCAN single point with band energies (28 atoms, 54 k-points, bands at 4 k-points): 8 s on 16 vCPUs (AMD EPYC).", "Our DFT code, r²SCAN DFPT Γ-point phonons, permittivity and Born charges with their ground state (28 atoms, 24 k-points, further k-points of its own for the field's response): 69 s on 16 vCPUs (AMD EPYC).", "pydefect, finite-size charge corrections, 18 runs: 2 to 3 s each on 4 vCPUs (AMD EPYC), summing to 48 s.", "Our DFT code, r²SCAN relaxation of a supercell's atoms, to compare its spins, 2 runs (57 atoms, 1 k-point): 90 s (3 steps) and 5.3 min (spin-polarised, 7 steps) on 4 vCPUs (Intel Xeon).", "Its runs, timed or not, include those on the perfect crystal, and any on an element, but not those behind its hull of competing phases."]}}